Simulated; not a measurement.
{"formula": "FeAl2F9", "space_group": "P-3m1", "property": "phonon spectrum", "method": {"name": "harmonic phonons by finite displacements in r²SCAN+U", "program": "Our DFT code for the forces and phonopy 4.13 for the interpolation, with our own scripts for the force constants and sums", "known_error": "In our tests of r²SCAN, 11 of 136 crystals with a measured structure had an imaginary mode, and in 7 crystals whose lowest mode was at 20i to 73i cm⁻¹, VASP's lay within 9 cm⁻¹ of it."}, "notes": ["The force constants are from frozen waves at 6 distinct wavevectors, on a superlattice that is at least 10 Å across.", "Its magnetic state has less symmetry than its space group, as has any distortion that comes with it, which can split modes, and where it makes two kinds of one named point, the softer is listed.", "The LO–TO splitting is from Born charges and ε∞ found by perturbation theory in our DFT code with PBEsol+U, on the crystal as relaxed in PBEsol+U, with a U of 3.5 eV on Fe, so the longitudinal modes and the highest frequency are less sure than the rest.", "The optical frequencies at Γ are without the shift of the longitudinal modes.", "The zone's boundary is listed only where a wave doubles the cell.", "The dispersion's lines are in the reciprocal axes of the conventional cell, and run from Γ up to the wave that doubles the primitive cell. A point with * is interpolated, which is least sure for the lowest branches, and can make a real mode imaginary. At ζ = 0 the longitudinal modes have their shift for that direction. The moments make some equivalent directions unlike. Each line is only one of those, and its indices don't say which.", "A negative frequency is an imaginary one.", "The remaining notes are on the crystal's structure and ground state.", "In our tests on five chlorides and bromides, the gap in r²SCAN with a U was up to 1.5 eV too narrow. We have tested no fluoride, whose gap may be several eV too narrow.", "r²SCAN+U can choose the wrong magnetic order, or give one to a crystal that really has none."], "caution": "Some of these results are doubtful; see the notes after them.", "values": {"has_imaginary_modes": true, "most_imaginary_frequency_cm-1": -63, "most_imaginary_at": "A", "highest_frequency_cm-1": 772, "optical_frequencies_at_gamma_cm-1": [66, 81, 81, 95, 103, 103, 206, 206, 214, 258, 259, 267, 285, 286, 292, 321, 323, 323, 395, 396, 425, 451, 451, 483, 498, 498, 555, 555, 617, 621, 621, 714, 746], "highest_longitudinal_frequency_at_gamma_cm-1": 772, "frequencies_at_zone_boundary_cm-1": {"A": [-63, -61, -61, 115, 115, 128, 128, 145, 188, 189, 205, 223, 223, 229, 229, 274, 274, 334, 334, 334, 347, 366, 366, 430, 469, 469, 493, 493, 499, 569, 569, 613, 613, 709, 748, 772], "M": [-61, 117, 140, 141, 142, 150, 173, 187, 201, 208, 215, 222, 226, 230, 239, 271, 273, 273, 288, 302, 337, 353, 376, 423, 471, 497, 511, 515, 540, 569, 585, 610, 611, 675, 718, 746], "L": [71, 100, 102, 108, 136, 146, 150, 160, 210, 217, 220, 225, 245, 247, 250, 262, 276, 281, 290, 292, 323, 347, 399, 424, 463, 491, 499, 539, 558, 569, 594, 612, 617, 630, 712, 742]}, "dispersion_cm-1": {"(ζ, 0, 0)": {"ζ = 0": [0, 0, 0, 66, 81, 82, 95, 103, 103, 206, 207, 214, 259, 267, 285, 286, 292, 310, 321, 323, 328, 395, 424, 425, 451, 451, 483, 498, 503, 555, 555, 617, 621, 714, 746, 768], "ζ = 1/4*": [-22, 84, 94, 97, 118, 127, 145, 150, 151, 197, 218, 225, 249, 255, 257, 273, 279, 292, 313, 316, 331, 368, 377, 408, 469, 494, 501, 513, 520, 562, 573, 607, 617, 701, 725, 760], "ζ = 1/2": [-61, 117, 140, 141, 142, 150, 173, 187, 201, 208, 215, 222, 226, 230, 239, 271, 273, 273, 288, 302, 337, 353, 376, 423, 471, 497, 511, 515, 540, 569, 585, 610, 611, 675, 718, 746]}, "(ζ, ζ, 0)": {"ζ = 0": [0, 0, 0, 66, 81, 82, 95, 103, 103, 206, 207, 214, 259, 267, 285, 286, 292, 310, 321, 323, 328, 395, 424, 425, 451, 451, 483, 498, 503, 555, 555, 617, 621, 714, 746, 768], "ζ = 1/3*": [89, 89, 96, 141, 141, 158, 196, 206, 206, 211, 214, 220, 220, 223, 223, 255, 255, 263, 311, 312, 312, 403, 417, 417, 475, 475, 501, 505, 536, 536, 612, 612, 617, 706, 706, 721], "ζ = 1/2": [-61, 117, 140, 141, 142, 150, 173, 187, 201, 208, 215, 222, 226, 230, 239, 271, 273, 273, 288, 302, 337, 353, 376, 423, 471, 497, 511, 515, 540, 569, 585, 610, 611, 675, 718, 746]}, "(0, 0, ζ)": {"ζ = 0": [0, 0, 0, 66, 81, 81, 95, 103, 103, 206, 207, 214, 258, 259, 285, 286, 292, 316, 323, 323, 343, 395, 396, 439, 451, 451, 483, 498, 498, 555, 555, 621, 621, 712, 746, 772], "ζ = 1/4*": [-34, -9, -8, 72, 72, 100, 126, 126, 127, 210, 212, 212, 251, 251, 257, 275, 275, 328, 330, 330, 345, 380, 380, 434, 461, 461, 492, 496, 496, 562, 562, 618, 618, 711, 747, 772], "ζ = 1/2": [-63, -61, -61, 115, 115, 128, 128, 145, 188, 189, 205, 223, 223, 229, 229, 274, 274, 334, 334, 334, 347, 366, 366, 430, 469, 469, 493, 493, 499, 569, 569, 613, 613, 709, 748, 772]}}, "density_of_states": {"bin_width_cm-1": 40, "percent_of_modes": [1, 2, 6, 9, 7, 10, 12, 7, 5, 4, 3, 3, 8, 4, 4, 6, 0, 4, 3, 0], "percent_imaginary": 1.2}, "mean_frequency_cm-1": null, "zero_point_energy_meV_per_atom": null, "vibrational_entropy_J_per_K_mol_atoms": null, "isochoric_heat_capacity_J_per_K_mol_atoms": null}, "structure": {"cell": {"a": 5.204, "c": 6.405}, "sites": [["Fe", "1a", 0, 0, 0], ["Al", "2d", "1/3", "2/3", 0.3423], ["F", "3f", 0.5, 0, 0.5], ["F", "6i", 0.1721, 0.8279, 0.1773]], "relaxed_in": "r²SCAN+U (U = 2.5 eV on Fe)", "starting_structure": "a calculated one, made by putting other elements into a structure from the Materials Project or the Crystallography Open Database and relaxing it with the learned potential PET-OMat"}, "ground_state": {"method": "r²SCAN+U", "program": "our DFT code", "energy_above_hull_meV_per_atom": 25, "magnetic_order": "antiferromagnetic"}, "notes_on_the_results": {"notes": ["There are imaginary modes at 3 of the 6 wavevectors that were calculated. The lowest calculated mode is 63i cm⁻¹ at A. It has 100% of its kinetic energy on F, and moves the atoms mostly perpendicular to c. F moves furthest. So the crystal would distort at 0 K, unless zero-point motion prevents it. Heat can make such a structure stable, which harmonic phonons can't show.", "The sums over the modes don't count as values, since they need every mode to be real. With every imaginary mode, which is 1.2% of all, taken as a real one of the same size, the sums over the zone give a mean frequency of 346 cm⁻¹, a zero-point energy of 64.4 meV per atom, and at 298 K an entropy of 20.2 and a heat capacity of 19.3 J/(K·mol of atoms). The lowest gap in the spectrum runs from 439 to 451 cm⁻¹.", "The forces are those of its calculated antiferromagnetic order at 0 K."]}, "run_times": {"this_property": ["Our DFT code, r²SCAN+U single point, 103 runs (spin-polarised): from 8 s (24 atoms, 32 k-points) to 19 s (48 atoms, 16 k-points) on 16 vCPUs (AMD EPYC), summing to 25 min.", "Our DFT code, PBEsol+U single point (24 atoms, 36 k-points, spin-polarised): 13 s on 4 vCPUs (AMD EPYC).", "Our DFT code, PBEsol+U single point (24 atoms, 135 k-points, spin-polarised): 9 s on 16 vCPUs (AMD EPYC).", "Our DFT code, PBEsol+U relaxation (24 atoms, 36 k-points, spin-polarised, 5 steps): 7 s on 16 vCPUs (AMD EPYC).", "Our DFT code, PBEsol+U single point with band energies, 2 runs (24 atoms, 135 k-points, spin-polarised): 14 s (bands at 24 k-points) and 24 s (bands at 81 k-points) on 16 vCPUs (AMD EPYC).", "Our DFT code, PBEsol+U DFPT permittivity and Born charges with their ground state (24 atoms, 36 k-points, further k-points of its own for the field's response, spin-polarised): 24 s on 16 vCPUs (AMD EPYC).", "phonopy, phonon spectrum and thermal properties from given force constants (12 atoms): 6 s on 4 vCPUs (AMD EPYC).", "phonopy, phonon density of states from given force constants (12 atoms): 3 s on 4 vCPUs (AMD EPYC).", "phonopy, phonon dispersion from given force constants (12 atoms): 2 s on 4 vCPUs (AMD EPYC).", "Together these used 7.0 vCPU-hours."]}}